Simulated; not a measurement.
{"formula": "K3Co2F7", "space_group": "C2", "property": "relaxed structure and formation energy", "method": {"name": "r²SCAN+U (U = 2.3 eV on Co)", "program": "dft", "known_error": "On oxides and halides with a U in our tests, it missed measured formation enthalpies by 0.03 eV per atom and volumes by 1% on average. Its competing phases and elements may have used any of our builds. Put on one zero, their energies agreed within 0.13 meV per atom in nine of ten, but about one magnetic run in fifty ended in another state."}, "notes": ["A learned potential took the relaxation's first steps, and DFT finished it. No distortion of lower symmetry was looked for, except any that an order of spins or orbitals brings, so the crystal may be unstable against one.", "The hull is built from a list of measured and predicted phases of these elements, in the same method. Most of those were relaxed by a learned potential and then loosely by DFT, which in a few left the potential's cell as it was.", "The energies of the metals with a U, and of O₂, F₂ and Cl₂, each have a shift that is fitted to measured formation enthalpies.", "In our tests on fluorides of Cr and Co, the method favoured the metal's higher valence by about 0.2 eV per metal atom, which bears on the energy above the hull.", "A label such as K1 counts that element's sites, in the structure's order.", "The formation energy is relative to bcc K, Co's fitted energy and F₂'s fitted energy.", "Our list of phases has no other structure of this formula, so none was compared.", "Its gap is called direct or indirect in the zone of the magnetic cell, which is twice as large as the crystal's primitive cell and folds its bands.", "In our tests on five chlorides and bromides, the gap in r²SCAN with a U was up to 1.5 eV too narrow. We have tested no fluoride, whose gap may be several eV too narrow.", "r²SCAN+U can choose the wrong magnetic order, or give one to a crystal that really has none.", "With a U, an order of the d orbitals can distort a crystal far more than it really does."], "caution": "Some of these results are doubtful; see the notes after them.", "values": {"formation_energy_eV_per_atom": -2.742, "energy_above_hull_meV_per_atom": 0, "band_gap_eV": 3.91, "gap_is_direct": true, "least_direct_gap_eV": 3.91, "density_g_per_cm3": 3.5, "volume_Å3_per_atom": 14.55, "magnetic_order": "antiferromagnetic", "kind_of_order_is_decided_in_this_method": true, "net_moment_μB_per_formula_unit": 0.0, "dimensions_of_bonding": 3, "is_polar": false, "nearest_neighbours_Å": {"Co–F": 2.02, "K–F": 2.61}, "neighbours": {"K1": "12 F at 2.85 to 2.90 Å [KF₁₂ cuboctahedron]", "K2": "9 F at 2.61 to 2.91 Å", "Co": "6 F (1 at 2.02, 4 at 2.03 and 1 at 2.04 Å) [CoF₆ octahedron]", "F1, F2 and F3": "2 Co at 2.03 to 2.04 Å (178 to 179° apart) and 4 K at 2.76 to 2.90 Å", "F4": "1 Co at 2.02 Å and 5 K at 2.61 to 2.91 Å"}, "shortest_distances_of_other_pairs_Å": {"K–Co": 3.41, "K–K": 3.9}, "lowest_mixture_of_other_formulas": [{"formula": "K2CoF4", "space_group": "I4/mmm", "share_of_atoms": 0.583, "formation_energy_eV_per_atom": -2.774, "structure_is_from": "the Materials Project"}, {"formula": "KCoF3", "space_group": "Pm-3m", "share_of_atoms": 0.417, "formation_energy_eV_per_atom": -2.694, "structure_is_from": "the Materials Project"}], "energy_above_that_mixture_meV_per_atom": -1}, "structure": {"cell": {"a": 21.519, "b": 4.065, "c": 4.065, "beta": 100.87}, "sites": [["K", "2a", 0, 0, 0], ["K", "4c", 0.1844, 0.0068, 0.1819], ["Co", "4c", 0.0967, 0.5039, 0.5972], ["F", "2b", 0, 0.5075, 0.5], ["F", "4c", 0.0951, 0.0037, 0.5958], ["F", "4c", 0.0951, 0.5034, 0.096], ["F", "4c", 0.1923, 0.5004, 0.6957]], "relaxed_in": "r²SCAN+U (U = 2.3 eV on Co)", "before_relaxation": {"source": "a calculated one from the Materials Project", "space_group": "I4/mmm", "cell": {"a": 4.067, "c": 20.825}, "sites": [["K", "2a", 0, 0, 0], ["K", "4e", 0, 0, 0.1834], ["Co", "4e", 0, 0, 0.404], ["F", "2b", 0, 0, 0.5], ["F", "4e", 0, 0, 0.3084], ["F", "8g", 0, 0.5, 0.0948]]}}, "notes_on_the_results": {"notes": ["The crystal's structure is within 0.1 Å of space group I4/mmm.", "The crystal's relaxation began in space group I4/mmm with 12 atoms in the primitive cell, and didn't keep that symmetry.", "Through its 6 F, Co shares corners with 5 Co (Co–F–Co 178 to 179°). That count leaves out K.", "Occupations of the d shells' natural orbitals, out of 1 for each spin, with U = 2.3 eV on Co: Co, majority 1.00 × 3, 0.99 × 2 and minority 1.00 × 2, 0.09 × 2, 0.03.", "The electrons with a U may settle in several states, and this is the lowest that a search found in this cell. The orbitals with a U have less symmetry than the starting structure, and the atoms were free to follow."]}, "run_times": {"relaxation_and_ground_state": ["r²SCAN+U single point (12 atoms, 64 k-points, spin-polarised): 20 s on 4 vCPUs (AMD EPYC).", "r²SCAN+U search for the lowest filling of the orbitals, 3 runs (spin-polarised, light settings): from 23 s (24 atoms, 9 k-points) to 4.5 min (12 atoms, 20 k-points) on 4 vCPUs (AMD EPYC), summing to 7.8 min.", "r²SCAN+U single point, 12 runs: from 8 s (12 atoms, 60 k-points, light settings) to 29 s (24 atoms, 30 k-points, spin-polarised, light settings) on 4 vCPUs (AMD EPYC), summing to 3.9 min.", "r²SCAN+U single point, 10 runs (24 atoms, spin-polarised, light settings): from 8 s to 18 s (both of those: 36 k-points) on 16 vCPUs, summing to 2.0 min.", "r²SCAN+U relaxation (12 atoms, 64 k-points, spin-polarised, 5 steps): 29 s on 4 vCPUs (AMD EPYC).", "r²SCAN+U relaxation, 4 runs (spin-polarised): from 8 s (12 atoms, 60 k-points, 4 steps) to 76 s (24 atoms, 120 k-points, 5 steps) on 16 vCPUs (AMD EPYC), summing to 2.1 min.", "r²SCAN+U single point with band energies, 2 runs (24 atoms, 120 k-points, spin-polarised): 58 s (bands at 44 k-points) and 85 s (bands at 106 k-points) on 16 vCPUs (AMD EPYC).", "Together these used 2.6 vCPU-hours."]}}